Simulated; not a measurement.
{"material": "amorphous Hf₃₁Al₂₉Ti₂₆Ta₁₄ oxide", "family": "amorphous high-κ oxides", "design": {"base": "Al", "second": "Ta", "second_percent": 14, "third": "Ti", "third_percent": 26, "fourth": "Hf", "fourth_percent": 31, "nitrogen": 0}, "nominal_atomic_percent": {"Al": 9.91, "Hf": 10.6, "O": 65.81, "Ta": 4.79, "Ti": 8.89}, "method": "One cell of this glass, which learned potentials quenched from the melt and DFT then relaxed. One cell's values scatter about the glass's. Springs kept the hot anions from pairing. So fast a quench leaves more disorder than a real glass has, and the composition may really crystallise or unmix. VASP then calculated the cells in r²SCAN+rVV10 at one k-point, without spin. A cell counts as relaxed if no force is over 0.15 eV/Å. A learned potential proposes how the ions follow a strain or a field, and directions in which it slides are pinned. That can leave one cell's modulus a fifth too high. The moduli are Voigt's averages, an upper bound. Neighbours are counted within 1.32 times the cation's usual distance to its three nearest anions, and their means are over the cations. The mean bond length averages each kind of bond's median. The formation energy is from the elements' crystals and molecules, whose runs had their own cutoff and k-meshes, with no correction. The electrons' responses are plain r²SCAN's. The spectrum is of independent electrons on a finer mesh, with the empty bands raised by HSE06's shift. Tauc's line is fitted where α is 30,000 to 200,000 per cm, and no gap is given where it ends well below the cells' lowest transitions. The index is at 633 nm, from ε∞ in a finite field, with that spectrum's dispersion.", "check_against_measurements": {"summary": "Against measurements on dense films and bulk glasses of oxides and oxynitrides, this method's mean error, and its root-mean-square error in a change, were: density 1% low and 5% (45 cases); Young's modulus 18% low and 21% (29 cases); index 1% high and 3% (34 cases); dielectric constant κ 3% low and 37% (76 cases); Tauc gap 13% low and 23% (31 cases, and 1 with no value). Over amorphous materials of all sorts, they were 1% high and 2% for 50 bond lengths, and 1% high and 13% for 53 coordination numbers. No formation energy or thermal conductivity was compared.", "properties": {"density": {"bar": "met", "least_change_taken_as_resolved": "12%"}, "Young's modulus": {"bar": "missed, with an error in a change of 21% (23% among films), against a bar of 11% and 64% for predicting no change", "least_change_taken_as_resolved": "26%"}, "refractive index": {"bar": "missed, with an error in a change of 4.1% among films, against a bar of 3.5% and 19% for predicting no change", "least_change_taken_as_resolved": "7%"}, "dielectric constant κ": {"bar": "missed, with an error in a change of 37% (45% among films), against a bar of 15% and 90% for predicting no change", "least_change_taken_as_resolved": "57%"}, "Tauc gap": {"bar": "missed, with an error in a change of 23%, against a bar of 9% and 39% for predicting no change", "least_change_taken_as_resolved": "26%"}, "mean bond length": {"bar": "missed, with an error in a change of 2.7% among films, against a bar of 2% and 22% for predicting no change", "least_change_taken_as_resolved": "4%"}, "mean coordination number": {"bar": "missed, with an error in a change of 13% (15% among films), against a bar of 10% and 69% for predicting no change", "least_change_taken_as_resolved": "17%"}}}, "atoms_in_the_cell": {"Al": 9, "Hf": 10, "O": 64, "Ta": 5, "Ti": 9}, "density_g_per_cm3": 6.531, "youngs_modulus_gpa": 153.139, "mean_coordination": 5.727, "mean_bond_length_angstrom": 1.984, "formation_energy_ev_per_atom": -3.379, "bulk_modulus_gpa": 128.673, "shear_modulus_gpa": 58.825, "failures": [], "structure_from_the_learned_potential": {"cubic_cell_side_angstrom": 10.425, "positions_angstrom": {"Al": [[7.032, 8.199, 4.169], [7.84, 0.741, 4.948], [1.918, 10.375, 6.016], [7.231, 4.905, 1.072], [9.772, 3.044, 6.283], [9.01, 4.593, 3.661], [2.578, 7.863, 8.19], [4.868, 9.738, 4.872], [8.335, 7.85, 1.549]], "Hf": [[1.754, 8.673, 1.433], [5.16, 6.326, 6.0], [0.208, 3.204, 0.989], [9.914, 9.077, 7.125], [2.468, 5.299, 10.283], [0.071, 1.199, 3.496], [8.545, 6.107, 6.626], [5.307, 2.704, 10.147], [9.906, 6.57, 9.75], [7.606, 0.905, 7.908]], "O": [[8.412, 10.179, 6.384], [1.718, 4.356, 1.775], [5.98, 6.932, 7.781], [3.708, 10.033, 6.206], [9.363, 10.386, 8.657], [5.791, 3.13, 4.526], [5.963, 10.185, 7.876], [1.129, 9.646, 10.187], [3.949, 8.323, 1.709], [10.148, 7.634, 1.047], [9.819, 3.226, 2.903], [7.462, 4.845, 2.886], [3.572, 9.135, 8.952], [1.461, 0.891, 7.544], [4.941, 7.979, 4.56], [1.254, 2.336, 9.658], [1.339, 1.851, 2.12], [6.633, 9.841, 4.655], [4.116, 4.492, 6.235], [5.398, 5.627, 1.503], [4.431, 0.921, 9.78], [0.414, 9.695, 2.677], [1.435, 7.038, 9.267], [9.075, 7.593, 8.147], [2.037, 5.093, 4.567], [1.497, 8.849, 7.131], [3.93, 2.117, 7.413], [0.326, 9.766, 5.181], [7.949, 6.485, 0.465], [4.344, 0.459, 3.734], [6.288, 3.14, 1.457], [6.834, 1.691, 6.107], [2.28, 6.637, 1.413], [8.185, 9.427, 0.767], [4.731, 5.616, 3.91], [7.387, 1.578, 9.956], [6.422, 4.682, 9.785], [8.33, 0.823, 3.118], [7.129, 6.903, 5.354], [0.435, 4.865, 10.166], [9.707, 1.283, 0.656], [3.193, 6.804, 6.81], [3.963, 6.474, 9.478], [8.931, 2.615, 7.807], [6.615, 4.748, 6.562], [5.919, 0.294, 1.393], [6.58, 7.765, 2.484], [1.909, 1.068, 4.496], [0.353, 5.872, 6.837], [3.877, 2.952, 2.634], [8.653, 8.321, 3.293], [1.106, 3.289, 6.53], [3.713, 3.712, 10.301], [9.424, 1.765, 5.167], [8.719, 5.185, 8.458], [2.997, 10.415, 1.465], [9.06, 4.466, 5.445], [5.771, 8.38, 10.279], [6.29, 2.745, 8.261], [10.113, 6.024, 3.37], [2.382, 4.472, 8.255], [1.714, 7.664, 3.521], [8.637, 3.824, 0.391], [9.568, 7.634, 5.634]], "Ta": [[1.995, 5.226, 6.475], [10.411, 8.24, 4.018], [5.544, 3.209, 6.455], [5.352, 4.012, 2.969], [7.791, 0.674, 1.233]], "Ti": [[5.717, 6.684, 9.539], [3.05, 1.275, 2.869], [0.351, 0.645, 9.616], [2.154, 2.6, 7.988], [7.969, 3.696, 9.102], [4.267, 0.129, 8.022], [4.672, 9.701, 0.494], [1.481, 5.721, 2.955], [4.934, 7.081, 2.605]]}}, "structure_relaxed_by_dft": {"cubic_cell_side_angstrom": 10.371, "positions_angstrom": {"Al": [[6.918, 8.192, 3.994], [7.803, 0.65, 4.92], [1.865, 10.244, 5.8], [7.348, 4.991, 1.116], [9.759, 3.041, 6.271], [9.134, 4.684, 3.743], [2.434, 7.777, 8.252], [4.739, 9.661, 4.623], [8.162, 7.939, 1.385]], "Hf": [[1.668, 8.638, 1.254], [5.167, 6.316, 5.904], [0.15, 3.296, 1.016], [9.828, 8.954, 7.057], [2.734, 5.202, 0.127], [10.286, 1.209, 3.299], [8.236, 6.134, 6.646], [5.286, 2.555, 9.973], [10.038, 6.42, 9.626], [7.48, 0.928, 7.792]], "O": [[8.29, 10.032, 6.324], [1.406, 4.588, 1.868], [6.31, 6.732, 7.728], [3.592, 9.759, 5.956], [9.128, 10.292, 8.579], [5.727, 3.094, 4.184], [5.694, 0.044, 8.055], [0.78, 9.637, 10.101], [3.8, 8.103, 1.393], [9.957, 7.532, 0.991], [9.853, 3.253, 3.02], [7.793, 5.104, 2.791], [3.472, 9.172, 8.934], [1.851, 1.001, 7.202], [4.812, 7.898, 4.327], [0.619, 2.064, 9.607], [1.272, 1.809, 1.887], [6.492, 9.786, 4.612], [4.148, 4.519, 6.315], [5.651, 5.564, 1.504], [3.614, 1.637, 9.064], [0.319, 9.592, 2.587], [1.779, 7.2, 10.021], [9.074, 7.504, 8.164], [1.968, 5.185, 5.003], [1.433, 8.901, 7.264], [4.268, 1.833, 6.5], [0.344, 9.512, 5.135], [7.795, 6.559, 0.227], [4.33, 0.331, 3.343], [6.297, 2.849, 1.595], [6.97, 1.758, 5.959], [3.343, 5.769, 2.111], [7.975, 9.668, 0.846], [4.925, 5.511, 3.942], [7.478, 1.757, 9.854], [6.423, 4.478, 9.819], [8.064, 0.874, 3.18], [7.035, 7.051, 5.288], [0.739, 4.74, 9.982], [9.311, 1.477, 1.192], [3.427, 6.835, 6.975], [4.192, 6.205, 9.539], [8.824, 2.556, 7.703], [6.648, 4.763, 6.265], [5.502, 0.638, 0.611], [6.461, 7.871, 2.293], [1.825, 0.918, 4.254], [1.162, 6.295, 7.833], [3.418, 2.993, 3.034], [8.563, 8.263, 3.235], [1.019, 3.484, 6.92], [3.987, 3.647, 0.637], [9.545, 1.675, 5.162], [8.832, 5.077, 8.346], [2.878, 10.298, 1.203], [9.159, 4.55, 5.53], [5.793, 8.32, 10.083], [6.207, 2.778, 8.082], [10.279, 6.059, 3.521], [2.811, 4.096, 8.558], [1.752, 7.601, 3.162], [8.698, 3.993, 0.367], [9.597, 7.394, 5.649]], "Ta": [[2.292, 5.088, 6.898], [10.315, 8.04, 3.894], [5.586, 3.135, 6.076], [4.954, 3.987, 2.667], [7.362, 0.991, 1.358]], "Ti": [[5.94, 6.586, 9.504], [2.911, 1.227, 2.741], [9.982, 0.487, 10.056], [1.934, 2.381, 8.343], [7.939, 3.656, 9.007], [4.002, 0.362, 7.63], [4.439, 9.44, 0.161], [1.787, 5.659, 3.272], [4.831, 6.98, 2.533]]}}, "run_times": ["melt and quench on the learned potential PET-MAD-S 1.6 (with VASP's single points, to correct its pressure), 6 runs (97 to 102 atoms): 4,539 to 9,510 s each on 4 vCPUs (AMD EPYC).", "r²SCAN+rVV10 relaxation in VASP, 6 runs (97 to 102 atoms): 413 to 7,412 s each on 16 vCPUs (AMD EPYC, Intel Xeon).", "r²SCAN response to a field in VASP, 4 runs (97 to 102 atoms): 606 to 1,368 s each on 16 vCPUs (AMD EPYC, Intel Xeon).", "r²SCAN+rVV10 force constants in VASP, 4 runs (97 to 102 atoms): 380 to 541 s each on 16 vCPUs (AMD EPYC).", "r²SCAN+rVV10 elastic constants in VASP, 6 runs (97 to 102 atoms): 686 to 1,830 s each on 16 vCPUs (AMD EPYC, Intel Xeon).", "HSE06 levels in VASP, 4 runs (97 to 102 atoms): 110 to 207 s each on 16 vCPUs (AMD EPYC, Intel Xeon).", "r²SCAN optical spectrum in VASP, 4 runs (97 to 102 atoms): 410 to 881 s each on 16 vCPUs (AMD EPYC)."]}